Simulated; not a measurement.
{"formula": "RhSb3", "space_group": "Im-3", "property": "the elastic constants, and the bulk, shear and Young's moduli", "method": {"name": "small strains, starting from the crystal as relaxed in RPBE", "program": "our DFT code", "run_in": "RPBE", "as_run": ["Our DFT code strained the relaxed crystal, in RPBE."], "in_general": "The cell is strained slightly along each independent direction, its atoms are relaxed, and the elastic constants are read from the stresses, in the ground state's own method and magnetic order. The moduli are Hill's means for a dense polycrystal at 0 K. They say how a perfect crystal gives at first, and nothing of when it yields or breaks. Our DFT code, VASP or ABINIT gives the forces and stresses, and our own scripts fit the constants to them. Outside our DFT code they also relax the atoms, and they correct VASP's stress for its cutoff."}, "notes": ["Our DFT code strained the relaxed crystal, in RPBE."], "values": {"bulk_modulus_in_GPa": 82, "shear_modulus_in_GPa": 50, "Young's_modulus_in_GPa": 124}, "structure": {"cell": {"a": 9.44}, "sites": [["Rh", "8c", 0.25, 0.25, 0.25], ["Sb", "24g", 0, 0.1548, 0.34]], "relaxed_in": "RPBE", "starting_structure": "a measured one from the Crystallography Open Database"}, "notes_on_the_results": {"notes": ["Elastic constants in GPa (atoms relaxed under strains of about 2%): C₁₁ = 161, C₁₂ = 42.2, C₄₄ = 44.1.", "A polycrystal, by Hill's mean: bulk modulus 82.0 GPa, shear modulus 49.7 GPa, Young's modulus 124 GPa, Poisson's ratio 0.25."]}, "run_times": {"this_calculation": ["Our DFT code, RPBE relaxation in a fixed cell for the elastic constants, 2 runs (16 atoms, 9×9×9 k-mesh, 5 steps): 5.5 to 5.8 min each on 16 vCPUs (Intel Xeon)."]}}